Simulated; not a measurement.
{"material": "amorphous Nb₀.₇Zr₀.₃O₂.₃₅ on GaN", "family": "amorphous insulators on GaN and silicon carbide", "design": {"channel": "GaN", "host": "Nb", "guest": "Zr", "share": 0.3, "nitrogen": 0}, "what": "one cell of amorphous Nb₀.₇Zr₀.₃O₂.₃₅", "formula": "Nb20Zr9O68", "method": "Quenched from the melt with the learned potential PET-MAD, which also gave the vibrations, and relaxed with its cell in r²SCAN (our DFT code). The gap with vibrations is from one snapshot, so its difference from the gap at rest is noisy. A gap is at Γ. It passes over one filled level for every 20 anions, and up to as many empty ones that are spread over fewer than ten atoms. The number of empty levels that are passed over is 2 in r²SCAN, 2 in HSE06, and in dielectric-dependent PBE0 2 at rest and 0 in the snapshot. So those four gaps may not all end on the same level. With no empty level passed over in each, and the same filled ones, the gaps would be 3.64, 4.70, 5.47 and 5.21 eV. Our DFT code is version 0.2.0, and VASP is version 6.6.1, in our patched build r10. PET-MAD gives forces in two ways, as the gradient of its energy and by a quicker direct prediction, which needn't agree with it. This cell was quenched with the gradient, and the glasses in the method's own check against measurements with the direct forces. The optical permittivity is from r²SCAN in VASP.", "check_against_measurements": {"summary": "Barriers for holes were compared with 18 photoemission values from three groups, mostly of simple oxides on GaN. A change of insulator within one group's values was 0.63 eV off, against 1.03 eV for predicting no change, but among the metal oxides alone it was hardly better than predicting no change. Barriers for electrons failed the same check (1.6 eV off, no better than no change), and oxynitrides, the interface's own dipole and the other properties are unchecked.", "properties": {"barrier for holes": {"bar": "missed, with an error in a change of 0.63 eV, where 0.5 was allowed and predicting no change gives 1.03", "least_change_taken_as_resolved": "0.65 eV"}}, "failed": {"barrier for electrons": "an error in a change of 1.63 eV, against a bar of 0.50 and 1.60 for predicting no change"}}, "known_limit": "Against 12 measured cases on GaN and SiC, ten of this method's conduction edges were within about 0.8 eV, as often high as low. MgO's was about 3 eV too low, and that of an oxide of Al and Ti 1.5 eV too high. So a change in the barrier for electrons between insulators was no better than predicting none.", "caveats": ["By our own rule, a cell is partly crystallised if its cations' strongest Bragg peak is over half a perfect crystal's. Glassy ones have 0.15 to 0.4 of it, and some lie between.", "The hybrid's gaps of these glasses can miss those of real films by about 2 eV either way. Silica's is 9.9 eV against a measured 8.9 (Afanas'ev and Stesmans, 2000), and MgO's barriers on GaN are 2.3 eV for holes and 0.1 for electrons, against a measured 1.2 and 2.8 (Supardan and colleagues, 2019)."], "quench_ps": 14.1, "partly_crystallised": false, "density_g_cm3": 3.972, "optical_permittivity_zz": 3.995, "gap_ev": {"r2scan": 3.822, "hse06": 4.891, "dielectric_dependent_pbe0": 5.662, "dielectric_dependent_pbe0_with_vibrations": 5.215}, "cations": {"Nb": {"anions_around": 5.1, "median_bond_angstrom": 1.924}, "Zr": {"anions_around": 6.0, "median_bond_angstrom": 2.093}}, "largest_force_left_ev_angstrom": 0.05, "structure_from_learned_potential": {"lattice_angstrom": [[11.678, 0.0, 0.0], [0.0, 11.678, 0.0], [0.0, 0.0, 11.678]], "sites_fractional": [["Nb", 0.4589, 0.1633, 0.7876], ["O", 0.5614, 0.7097, 0.3811], ["Nb", 0.3428, 0.1131, 0.3714], ["O", 0.6803, 0.7078, 0.019], ["O", 0.9149, 0.2273, 0.3373], ["O", 0.7159, 0.9043, 0.8488], ["Nb", 0.4173, 0.1638, 0.0902], ["Nb", 0.6303, 0.5864, 0.1338], ["Nb", 0.0581, 0.0571, 0.878], ["Nb", 0.7709, 0.2842, 0.4011], ["Nb", 0.8176, 0.5124, 0.6047], ["Zr", 0.7207, 0.298, 0.0919], ["Zr", 0.3454, 0.903, 0.9084], ["O", 0.8141, 0.1557, 0.1408], ["O", 0.3497, 0.8029, 0.78], ["O", 0.793, 0.2927, 0.931], ["O", 0.4239, 0.5205, 0.4818], ["O", 0.9731, 0.5779, 0.2627], ["Nb", 0.1655, 0.2249, 0.6216], ["O", 0.8976, 0.1299, 0.7951], ["O", 0.32, 0.8828, 0.5193], ["O", 0.7294, 0.0951, 0.672], ["O", 0.4092, 0.086, 0.9519], ["O", 0.1297, 0.1392, 0.7552], ["O", 0.4748, 0.6418, 0.1254], ["O", 0.6691, 0.4629, 0.0499], ["Nb", 0.1589, 0.8861, 0.4804], ["O", 0.9615, 0.9341, 0.8424], ["O", 0.7653, 0.8664, 0.3511], ["Zr", 0.4399, 0.5829, 0.3238], ["O", 0.1007, 0.3681, 0.1197], ["O", 0.1211, 0.8015, 0.6156], ["O", 0.3487, 0.2741, 0.8127], ["O", 0.1704, 0.6134, 0.4881], ["O", 0.7165, 0.9392, 0.1191], ["Nb", 0.658, 0.8608, 0.9947], ["O", 0.3859, 0.0663, 0.2128], ["O", 0.6599, 0.261, 0.5148], ["O", 0.147, 0.5934, 0.1305], ["O", 0.889, 0.374, 0.1364], ["Zr", 0.7967, 0.0175, 0.2573], ["O", 0.8341, 0.4169, 0.4721], ["O", 0.0877, 0.4519, 0.8466], ["O", 0.2745, 0.1569, 0.5263], ["Nb", 0.968, 0.5572, 0.8404], ["O", 0.35, 0.4695, 0.2043], ["O", 0.5795, 0.9473, 0.5847], ["Nb", 0.3078, 0.6265, 0.0834], ["O", 0.0982, 0.7958, 0.3661], ["O", 0.306, 0.2708, 0.0872], ["O", 0.4339, 0.4796, 0.7442], ["O", 0.0262, 0.139, 0.0106], ["O", 0.505, 0.8804, 0.9871], ["O", 0.0561, 0.0004, 0.5191], ["O", 0.3065, 0.5243, 0.963], ["O", 0.0432, 0.2339, 0.5262], ["O", 0.4157, 0.0038, 0.7599], ["Nb", 0.4988, 0.5507, 0.6211], ["O", 0.7287, 0.0978, 0.398], ["O", 0.4872, 0.0825, 0.424], ["O", 0.5048, 0.707, 0.6353], ["O", 0.7488, 0.6536, 0.2339], ["Nb", 0.8268, 0.9691, 0.7447], ["O", 0.2408, 0.5896, 0.7177], ["Zr", 0.1363, 0.6305, 0.3197], ["Zr", 0.272, 0.4423, 0.8087], ["O", 0.2949, 0.7667, 0.0185], ["O", 0.8117, 0.3473, 0.6877], ["Nb", 0.9979, 0.5021, 0.1286], ["O", 0.9625, 0.0256, 0.2671], ["O", 0.2058, 0.3696, 0.6571], ["Nb", 0.615, 0.0964, 0.5357], ["O", 0.1287, 0.2075, 0.2622], ["Nb", 0.2372, 0.3573, 0.2307], ["O", 0.3405, 0.2666, 0.327], ["Nb", 0.7712, 0.2351, 0.7852], ["O", 0.5633, 0.2257, 0.0931], ["O", 0.9336, 0.5762, 0.0015], ["Nb", 0.7193, 0.7194, 0.3764], ["O", 0.299, 0.6729, 0.2688], ["O", 0.5806, 0.5093, 0.2665], ["O", 0.2097, 0.0153, 0.3647], ["O", 0.6067, 0.2065, 0.8331], ["O", 0.0372, 0.6854, 0.7954], ["O", 0.161, 0.4506, 0.3299], ["Zr", 0.9841, 0.2228, 0.1568], ["O", 0.8211, 0.5522, 0.7684], ["O", 0.4993, 0.1705, 0.6335], ["O", 0.6499, 0.5041, 0.6132], ["Zr", 0.4333, 0.866, 0.6431], ["Zr", 0.0495, 0.1178, 0.3896], ["Nb", 0.1195, 0.6413, 0.6359], ["O", 0.7923, 0.6462, 0.5035], ["O", 0.6994, 0.3216, 0.2708], ["O", 0.9849, 0.5421, 0.6293], ["O", 0.1875, 0.9779, 0.9207], ["O", 0.8506, 0.8853, 0.6273]]}, "structure_after_r2scan": {"lattice_angstrom": [[11.387, -0.201, -0.127], [-0.201, 11.993, 0.1], [-0.127, 0.1, 11.537]], "sites_fractional": [["Nb", 0.4489, 0.1597, 0.7741], ["O", 0.5698, 0.7161, 0.3863], ["Nb", 0.3303, 0.1182, 0.3531], ["O", 0.6763, 0.7115, 0.0122], ["O", 0.924, 0.2315, 0.3553], ["O", 0.7008, 0.9108, 0.85], ["Nb", 0.4062, 0.172, 0.0803], ["Nb", 0.6438, 0.5913, 0.1342], ["Nb", 0.0538, 0.0582, 0.8852], ["Nb", 0.7769, 0.2869, 0.4075], ["Nb", 0.8124, 0.5173, 0.6057], ["Zr", 0.7207, 0.2992, 0.0975], ["Zr", 0.3373, 0.9043, 0.9112], ["O", 0.8087, 0.1569, 0.1513], ["O", 0.3302, 0.8083, 0.7804], ["O", 0.7861, 0.2868, 0.9338], ["O", 0.4183, 0.531, 0.4863], ["O", 0.9736, 0.5655, 0.2553], ["Nb", 0.1702, 0.2348, 0.636], ["O", 0.8933, 0.1343, 0.7994], ["O", 0.3104, 0.8745, 0.5237], ["O", 0.7177, 0.1, 0.6751], ["O", 0.3937, 0.0981, 0.9412], ["O", 0.1332, 0.1363, 0.7649], ["O", 0.4854, 0.6454, 0.1281], ["O", 0.6791, 0.4648, 0.0607], ["Nb", 0.1481, 0.8785, 0.4719], ["O", 0.952, 0.9392, 0.8429], ["O", 0.7795, 0.8712, 0.3622], ["Zr", 0.4502, 0.5882, 0.3253], ["O", 0.1046, 0.3567, 0.1205], ["O", 0.1085, 0.782, 0.6028], ["O", 0.3282, 0.2648, 0.7754], ["O", 0.1699, 0.6046, 0.4828], ["O", 0.7282, 0.9335, 0.1215], ["Nb", 0.6542, 0.8622, 0.9981], ["O", 0.3595, 0.0696, 0.197], ["O", 0.6661, 0.2531, 0.5217], ["O", 0.1535, 0.58, 0.1246], ["O", 0.8933, 0.361, 0.1445], ["Zr", 0.7998, 0.0183, 0.2618], ["O", 0.8333, 0.4214, 0.4752], ["O", 0.0965, 0.4443, 0.8482], ["O", 0.2404, 0.1732, 0.5034], ["Nb", 0.9791, 0.5491, 0.8329], ["O", 0.3636, 0.4743, 0.2012], ["O", 0.5762, 0.9483, 0.5804], ["Nb", 0.3158, 0.6246, 0.0791], ["O", 0.0964, 0.7852, 0.3542], ["O", 0.3099, 0.2883, 0.0703], ["O", 0.4515, 0.4636, 0.7534], ["O", 0.0246, 0.1352, 0.0199], ["O", 0.4992, 0.8919, 0.9986], ["O", 0.0419, 0.9845, 0.5132], ["O", 0.3176, 0.5298, 0.9549], ["O", 0.0269, 0.2175, 0.5636], ["O", 0.4225, 0.9977, 0.763], ["Nb", 0.4889, 0.5583, 0.6314], ["O", 0.7203, 0.0962, 0.3956], ["O", 0.4713, 0.0784, 0.4144], ["O", 0.504, 0.7097, 0.6545], ["O", 0.7614, 0.6735, 0.2301], ["Nb", 0.8144, 0.9768, 0.7447], ["O", 0.2745, 0.5845, 0.7029], ["Zr", 0.1385, 0.6253, 0.313], ["Zr", 0.2803, 0.4398, 0.8043], ["O", 0.2958, 0.7627, 0.0182], ["O", 0.8124, 0.3566, 0.6953], ["Nb", 0.0016, 0.4874, 0.1249], ["O", 0.9699, 0.0472, 0.2704], ["O", 0.1907, 0.3842, 0.6502], ["Nb", 0.6083, 0.0927, 0.5272], ["O", 0.1459, 0.2068, 0.2759], ["Nb", 0.2486, 0.3607, 0.2267], ["O", 0.3623, 0.2695, 0.311], ["Nb", 0.7678, 0.2377, 0.7836], ["O", 0.5608, 0.2209, 0.0915], ["O", 0.9335, 0.5547, 0.9947], ["Nb", 0.7315, 0.7259, 0.378], ["O", 0.3055, 0.6705, 0.2656], ["O", 0.5989, 0.5227, 0.276], ["O", 0.2034, 0.0089, 0.3667], ["O", 0.5943, 0.2162, 0.8217], ["O", 0.0674, 0.6709, 0.8045], ["O", 0.1716, 0.4485, 0.325], ["Zr", 0.9894, 0.2118, 0.1686], ["O", 0.8217, 0.562, 0.7652], ["O", 0.4828, 0.1602, 0.6186], ["O", 0.6433, 0.5172, 0.6058], ["Zr", 0.4296, 0.8623, 0.6478], ["Zr", 0.0601, 0.1257, 0.4157], ["Nb", 0.1334, 0.6312, 0.6337], ["O", 0.8081, 0.6482, 0.5027], ["O", 0.6972, 0.3219, 0.2771], ["O", 0.9931, 0.537, 0.6403], ["O", 0.1795, 0.974, 0.9327], ["O", 0.8331, 0.8978, 0.6255]]}, "run_times": ["r²SCAN and HSE06 on the channel's crystal in our DFT code (4 atoms): 11 s on 16 vCPUs (Intel Xeon).", "melt and quench of the insulator on the channel with PET-MAD, 10 runs (281 atoms): 799 to 6,387 s each on 16 vCPUs (AMD EPYC, Intel Xeon).", "r²SCAN relaxation of the stack in our DFT code, 10 runs (371 atoms): 450 to 1,411 s each on 16 vCPUs (AMD EPYC, Intel Xeon).", "melt, quench and vibrations of the glass with PET-MAD, on its energy's gradient, 6 runs (97 atoms): 2,373 to 2,907 s each on 4 vCPUs (AMD EPYC, Intel Xeon).", "r²SCAN relaxation of the glass in our DFT code, 6 runs (97 atoms): 133 to 528 s each on 16 vCPUs (AMD EPYC, Intel Xeon).", "levels of the glass in our DFT code, once with HSE06 and twice with dielectric-dependent PBE0, 6 runs (97 atoms): 214 to 276 s each on 16 vCPUs (AMD EPYC)."]}